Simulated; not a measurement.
{"material": "Hf₂Pd on ZnO(0001)", "family": "contacts to zinc oxide and gallium oxide", "design": {"semiconductor": "ZnO", "face": "(0001)", "contact": "Hf2Pd"}, "name": "Hf₂Pd on ZnO(0001)", "semiconductor": "ZnO", "semiconductor_face": "(0001)", "contact": "Hf2Pd", "contact_structure": "relaxed from COD 1522586", "contact_space_group": "I4/mmm", "spin": "none, so any magnetic order is left out", "terminating_element": null, "segregated_element": null, "method": "Periodic cells of alternating semiconductor and contact, each with two interfaces and its own orientation of the contact, which takes the strain. The learned potential PET-MAD chose each cell's endings and arrangement. Our DFT code then relaxed all but the semiconductor's middle in r²SCAN (PAW, 480 eV). A barrier joins r²SCAN's Fermi level to the bulk's HSE06 band edges through the electrostatic potential in that middle, with spin–orbit coupling in the valence edge. It is the named face's, and the interface energy is the mean of that face's and the opposite one's. The interface energy is against the bulk semiconductor and the strained contact, whose strain energy is the learned potential's, at the chemical potentials given, which are in the middle of any range that is left free, and against the pure element for any added atoms. That with no reservoir has each cell at the potentials that favour it least, of those that the two crystals allow. A relaxation has settled once its forces are under 0.12 eV/Å and the next step promises under 0.03 eV, or once they are under 0.35 eV/Å and two steps have gained under 0.03 eV.", "check_against_measurements": {"summary": "This method failed its comparison with measurements on such contacts. Against published electron barriers of 28 contacts on ZnO and β-Ga₂O₃, it was 0.57 eV off (root mean square), and 0.28 eV too low on average. The difference between two contacts was 0.75 eV off, which is worse than the 0.25 eV of predicting none, as it makes barriers vary with the metal far more than measured ones do. Compounds and interface energies are unchecked. That comparison came before the search was made to favour stoichiometric faces, and a rerun of most of its cases was still worse than predicting none. The calculated gaps of ZnO and β-Ga₂O₃ are only 2.50 and 4.19 eV, against a measured 3.35 (as quoted in Allen's thesis, University of Canterbury, 2008) and 4.88 (as quoted by Mock et al., Physical Review B 96, 245205, 2017), so hole barriers are probably too low. So these values are this method's, and aren't known to be a real contact's.", "properties": {}}, "notes": ["on this polar face the barrier is rough, as the potential's slope in the semiconductor's middle is followed in a straight line to the face", "every interface is clean and at 0 K; the search lets the outer 3 to 4 Å of each crystal mix, which for a reactive metal can take up most or all of the contact, as that may be only 11 Å thick", "the search is short and can miss the lowest arrangement, and the barriers have no image lowering or band bending", "the k-mesh is shifted to leave out the zone's centre, so states at a band's very edge aren't sampled; a negative barrier means that the Fermi level lies in the band, and its size is rough", "VASP supplied the band edges' small steps from the k-mesh to the true extrema, and the spin–orbit shift", "in choosing the cells, any more or less O than a stoichiometric face has was priced at whichever end of the semiconductor's range of chemical potentials favours it least", "the search could add or remove outer atoms, so the element that meets the contact needn't be the one that usually ends this face"], "caution": "Some of these results are doubtful; see the notes after them.", "electron_barrier_eV": 0.14, "hole_barrier_eV": 2.36, "hse06_band_gap_eV": 2.5, "interface_energy_J_per_m2": -5.01, "interface_energy_with_no_reservoir_J_per_m2": -2.73, "values_are": "means over the cells", "cells_without_a_result": 0, "barrier_standard_error_eV": 0.27, "barrier_standard_error_is": "from the 0.27 eV by which such a contact's cells usually scatter", "chemical_potentials_against_the_elements_eV": {"Zn": -1.64, "O": -1.64, "Hf": -0.39, "Pd": -0.78}, "cells": [{"contact_face": "(101)", "contact_strains_percent": [-0.7, -0.9], "area_angstrom2": 72.7, "formula": "Hf39O75Pd16Zn64", "electron_barrier_eV": 0.14, "hole_barrier_eV": 2.36, "interface_energy_J_per_m2": -5.01, "rough_electron_barrier_at_the_opposite_face_eV": -0.44, "depth_of_the_deepest_atom_whose_bonding_differs_from_the_bulks_angstrom": 5.3, "k_mesh": [4, 2, 1], "largest_force_eV_per_angstrom": 0.094, "relaxation_settled": true, "thickest_mixed_layer_angstrom": 4.5, "contact_atoms": 55, "contact_atoms_over_3.6_angstrom_from_the_semiconductors": 24, "structure_from_the_learned_potential": {"lattice_angstrom": [[6.478, 0.0, 0.0], [0.0, 11.219, 0.0], [-0.645, 0.853, 37.744]], "species": ["Hf", "Hf", "Hf", "Hf", "O", "Pd", "Pd", "Pd", "Pd", "O", "O", "O", "Hf", "Hf", "Zn", "Hf", "Hf", "O", "O", "Zn", "Zn", "O", "O", "Hf", "Hf", "Zn", "O", "Zn", "Zn", "O", "Zn", "Zn", "O", "O", "O", "O", "O", "O", "O", "O", "Zn", "Zn", "Zn", "Zn", "Zn", "Zn", "Zn", "Zn", "O", "O", "O", "O", "O", "O", "O", "O", "Zn", "Zn", "Zn", "Zn", "Zn", "Zn", "Zn", "Zn", "O", "O", "O", "O", "O", "O", "O", "O", "Zn", "Zn", "Zn", "Zn", "Zn", "Zn", "Zn", "Zn", "O", "O", "O", "O", "O", "O", "O", "O", "Zn", "Zn", "Zn", "Zn", "Zn", "Zn", "Zn", "Zn", "O", "O", "O", "O", "O", "O", "O", "O", "Zn", "Zn", "Zn", "Zn", "Zn", "Zn", "Zn", "Zn", "O", "O", "O", "O", "O", "O", "O", "O", "Zn", "Zn", "Zn", "Zn", "Zn", "Zn", "Zn", "Zn", "Zn", "Zn", "Zn", "Zn", "Zn", "O", "Zn", "Zn", "O", "Zn", "O", "O", "Hf", "O", "O", "O", "O", "O", "Hf", "Hf", "O", "O", "O", "O", "Hf", "Hf", "O", "O", "Hf", "Hf", "O", "O", "Hf", "Hf", "Pd", "Pd", "Pd", "Pd", "Hf", "Hf", "Hf", "Hf", "Hf", "Hf", "Hf", "Hf", "Pd", "Pd", "Pd", "Pd", "Hf", "Hf", "Hf", "Hf", "Hf", "Hf", "Hf", "Hf", "Pd", "Pd", "Pd", "Pd", "Hf", "Hf", "Hf", "Hf"], "cartesian_positions_angstrom": [[2.881, 10.199, -15.233], [1.25, 4.565, -15.086], [4.608, 4.601, -15.086], [6.098, 9.952, -14.733], [2.949, 3.46, -14.726], [6.187, 6.748, -14.654], [2.81, 6.858, -14.611], [4.632, 1.022, -14.343], [1.161, 1.0, -14.287], [4.549, 4.195, -12.818], [5.961, 9.127, -12.879], [1.406, 4.149, -12.842], [6.215, 2.981, -12.802], [2.96, 2.784, -12.747], [2.75, 11.051, -12.525], [3.943, 8.531, -12.506], [0.414, 7.493, -12.138], [2.323, 7.398, -12.554], [4.908, 6.802, -11.989], [4.974, 0.531, -11.849], [0.823, 0.727, -11.467], [6.227, 3.61, -10.812], [3.15, 3.45, -10.776], [1.505, 4.549, -10.167], [4.753, 5.102, -10.735], [1.725, 9.936, -10.252], [0.235, 6.107, -10.533], [4.722, 10.021, -10.09], [3.184, 1.352, -10.154], [2.976, 5.949, -10.259], [3.179, 7.884, -9.826], [6.501, 8.178, -9.597], [1.563, 4.605, -8.189], [4.858, 4.779, -8.538], [1.651, 10.27, -8.212], [3.268, 1.837, -8.274], [4.868, 10.282, -8.142], [6.528, 1.9, -8.185], [3.214, 7.515, -7.919], [-0.026, 7.515, -7.836], [3.282, 5.588, -7.569], [4.924, 2.818, -7.726], [0.027, 0.074, -7.612], [1.637, 2.655, -7.481], [-0.106, 5.583, -7.506], [3.243, 11.219, -7.5], [1.628, 8.511, -7.316], [4.802, 8.498, -7.312], [0.006, 0.012, -5.597], [3.246, 11.236, -5.552], [1.643, 2.799, -5.541], [6.461, 5.571, -5.57], [4.857, 2.827, -5.687], [3.24, 5.572, -5.61], [1.616, 8.429, -5.403], [4.845, 8.424, -5.4], [4.881, 10.329, -4.882], [1.61, 10.338, -4.878], [6.455, 1.882, -4.934], [4.842, 4.632, -4.894], [3.284, 1.893, -4.907], [1.619, 4.66, -4.901], [6.47, 7.441, -4.88], [3.229, 7.426, -4.876], [4.858, 10.284, -2.929], [1.619, 10.284, -2.929], [6.478, 1.87, -2.929], [4.858, 4.675, -2.929], [3.239, 1.87, -2.929], [1.619, 4.675, -2.929], [6.478, 7.48, -2.929], [3.239, 7.48, -2.929], [0.0, 0.0, -2.296], [3.239, 11.219, -2.296], [1.619, 2.805, -2.296], [6.478, 5.61, -2.296], [4.858, 2.805, -2.296], [3.239, 5.61, -2.296], [1.619, 8.415, -2.296], [4.858, 8.415, -2.296], [0.0, 0.0, -0.316], [3.239, 11.219, -0.316], [1.619, 2.805, -0.316], [6.478, 5.61, -0.316], [4.858, 2.805, -0.316], [3.239, 5.61, -0.316], [1.619, 8.415, -0.316], [4.858, 8.415, -0.316], [4.858, 10.284, 0.316], [1.619, 10.284, 0.316], [6.478, 1.87, 0.316], [4.858, 4.675, 0.316], [3.239, 1.87, 0.316], [1.619, 4.675, 0.316], [6.478, 7.48, 0.316], [3.239, 7.48, 0.316], [4.858, 10.284, 2.296], [1.619, 10.284, 2.296], [6.478, 1.87, 2.296], [4.858, 4.675, 2.296], [3.239, 1.87, 2.296], [1.619, 4.675, 2.296], [6.478, 7.48, 2.296], [3.239, 7.48, 2.296], [0.0, 0.0, 2.929], [3.239, 11.219, 2.929], [1.619, 2.805, 2.929], [6.478, 5.61, 2.929], [4.858, 2.805, 2.929], [3.239, 5.61, 2.929], [1.619, 8.415, 2.929], [4.858, 8.415, 2.929], [0.02, 0.008, 4.889], [3.336, 11.239, 4.928], [1.69, 2.809, 4.892], [6.428, 5.565, 4.936], [4.94, 2.858, 4.907], [3.13, 5.626, 4.944], [1.542, 8.408, 4.909], [4.815, 8.382, 4.966], [4.901, 10.25, 5.608], [1.677, 10.297, 5.342], [6.568, 1.941, 5.576], [4.781, 4.713, 5.655], [3.322, 1.93, 5.591], [1.526, 4.646, 5.765], [6.446, 7.402, 5.556], [3.159, 7.474, 5.604], [3.278, 3.936, 7.617], [0.29, 11.376, 7.383], [4.998, 1.784, 7.651], [2.51, 1.251, 7.907], [5.926, 9.138, 7.79], [2.784, 7.952, 7.528], [0.687, 4.085, 8.228], [4.853, 5.946, 7.986], [6.351, 7.236, 7.67], [2.382, 9.864, 7.786], [5.629, 3.075, 9.012], [2.196, 2.921, 9.079], [1.667, 7.107, 8.994], [3.523, 6.139, 9.454], [0.679, 5.501, 9.742], [0.954, 8.971, 9.441], [0.658, 1.117, 10.636], [3.885, 1.234, 10.54], [5.514, 2.51, 10.881], [2.265, 2.544, 11.022], [3.909, 3.843, 11.316], [2.047, 7.083, 11.261], [0.61, 3.623, 11.623], [5.48, 6.9, 11.404], [3.766, 5.89, 11.44], [0.678, 10.344, 10.839], [5.322, 9.853, 11.444], [2.464, 9.891, 11.573], [0.582, 5.684, 11.82], [3.926, 11.205, 12.169], [5.331, 1.452, 12.754], [2.455, 1.416, 12.773], [5.512, 8.309, 12.954], [2.17, 8.325, 13.006], [2.272, 4.936, 14.053], [5.468, 4.847, 14.183], [0.592, 10.189, 14.383], [3.9, 10.109, 14.518], [5.498, 1.335, 14.753], [2.248, 1.293, 14.775], [3.858, 6.818, 15.108], [0.61, 6.76, 15.111], [3.857, 3.558, 16.148], [5.527, 9.114, 16.301], [0.642, 3.569, 16.134], [2.196, 9.143, 16.289], [3.892, 11.444, 17.006], [5.459, 5.701, 17.256], [0.602, 11.484, 16.953], [2.265, 5.707, 17.179], [3.85, 7.718, 18.412], [5.488, 2.096, 18.305], [0.633, 7.691, 18.413], [2.245, 2.07, 18.29], [3.844, 4.487, 19.296], [5.478, 10.228, 19.183], [0.659, 4.492, 19.303], [2.238, 10.258, 19.228], [3.995, 0.837, 20.664], [5.46, 6.41, 20.44], [0.499, 0.844, 20.634], [2.273, 6.476, 20.56], [3.841, 8.755, 21.33], [5.501, 3.104, 21.479], [0.617, 8.746, 21.27], [2.256, 2.961, 21.41]]}, "structure_relaxed_in_r2scan": {"lattice_angstrom": [[6.478, 0.0, 0.0], [0.0, 11.219, 0.0], [-0.69, 0.812, 37.698]], "species": ["Hf", "Hf", "Hf", "Hf", "O", "Pd", "Pd", "Pd", "Pd", "O", "O", "O", "Hf", "Hf", "Zn", "Hf", "Hf", "O", "O", "Zn", "Zn", "O", "O", "Hf", "Hf", "Zn", "O", "Zn", "Zn", "O", "Zn", "Zn", "O", "O", "O", "O", "O", "O", "O", "O", "Zn", "Zn", "Zn", "Zn", "Zn", "Zn", "Zn", "Zn", "O", "O", "O", "O", "O", "O", "O", "O", "Zn", "Zn", "Zn", "Zn", "Zn", "Zn", "Zn", "Zn", "O", "O", "O", "O", "O", "O", "O", "O", "Zn", "Zn", "Zn", "Zn", "Zn", "Zn", "Zn", "Zn", "O", "O", "O", "O", "O", "O", "O", "O", "Zn", "Zn", "Zn", "Zn", "Zn", "Zn", "Zn", "Zn", "O", "O", "O", "O", "O", "O", "O", "O", "Zn", "Zn", "Zn", "Zn", "Zn", "Zn", "Zn", "Zn", "O", "O", "O", "O", "O", "O", "O", "O", "Zn", "Zn", "Zn", "Zn", "Zn", "Zn", "Zn", "Zn", "Zn", "Zn", "Zn", "Zn", "Zn", "O", "Zn", "Zn", "O", "Zn", "O", "O", "Hf", "O", "O", "O", "O", "O", "Hf", "Hf", "O", "O", "O", "O", "Hf", "Hf", "O", "O", "Hf", "Hf", "O", "O", "Hf", "Hf", "Pd", "Pd", "Pd", "Pd", "Hf", "Hf", "Hf", "Hf", "Hf", "Hf", "Hf", "Hf", "Pd", "Pd", "Pd", "Pd", "Hf", "Hf", "Hf", "Hf", "Hf", "Hf", "Hf", "Hf", "Pd", "Pd", "Pd", "Pd", "Hf", "Hf", "Hf", "Hf"], "cartesian_positions_angstrom": [[2.907, 10.187, -15.25], [1.303, 4.578, -15.072], [4.63, 4.63, -15.087], [6.146, 9.901, -14.78], [3.0, 3.468, -14.699], [6.234, 6.726, -14.714], [2.903, 6.853, -14.648], [4.641, 0.877, -14.223], [1.172, 0.902, -14.143], [4.596, 4.174, -12.827], [5.975, 9.051, -12.952], [1.427, 4.117, -12.832], [6.245, 2.948, -12.759], [3.004, 2.791, -12.729], [2.788, 11.042, -12.379], [3.946, 8.515, -12.42], [0.426, 7.417, -12.243], [2.353, 7.354, -12.583], [4.893, 6.781, -11.985], [4.976, 0.613, -11.716], [0.831, 0.738, -11.371], [6.253, 3.619, -10.789], [3.173, 3.495, -10.778], [1.526, 4.579, -10.177], [4.756, 5.101, -10.746], [1.694, 9.946, -10.229], [0.259, 6.127, -10.548], [4.82, 9.999, -10.087], [3.121, 1.332, -10.162], [3.003, 5.97, -10.214], [3.105, 7.911, -9.822], [6.504, 8.13, -9.666], [1.563, 4.604, -8.192], [4.862, 4.773, -8.524], [1.638, 10.281, -8.158], [3.24, 1.84, -8.283], [4.85, 10.297, -8.114], [6.504, 1.899, -8.138], [3.215, 7.532, -7.908], [-0.017, 7.506, -7.863], [3.28, 5.604, -7.589], [4.898, 2.828, -7.756], [0.012, 0.067, -7.615], [1.622, 2.666, -7.482], [-0.098, 5.583, -7.508], [3.234, 11.227, -7.494], [1.615, 8.509, -7.322], [4.823, 8.496, -7.34], [-0.001, 0.014, -5.578], [3.24, 11.242, -5.535], [1.637, 2.803, -5.533], [6.461, 5.574, -5.561], [4.844, 2.832, -5.685], [3.239, 5.579, -5.612], [1.614, 8.431, -5.398], [4.847, 8.427, -5.41], [4.874, 10.329, -4.888], [1.604, 10.34, -4.883], [6.445, 1.887, -4.948], [4.838, 4.637, -4.902], [3.278, 1.897, -4.91], [1.622, 4.667, -4.907], [6.468, 7.449, -4.886], [3.232, 7.439, -4.888], [4.858, 10.284, -2.929], [1.619, 10.284, -2.929], [6.478, 1.87, -2.929], [4.858, 4.675, -2.929], [3.239, 1.87, -2.929], [1.619, 4.675, -2.929], [6.478, 7.48, -2.929], [3.239, 7.48, -2.929], [0.0, 0.0, -2.296], [3.239, 11.219, -2.296], [1.619, 2.805, -2.296], [6.478, 5.61, -2.296], [4.858, 2.805, -2.296], [3.239, 5.61, -2.296], [1.619, 8.415, -2.296], [4.858, 8.415, -2.296], [0.0, 0.0, -0.316], [3.239, 11.219, -0.316], [1.619, 2.805, -0.316], [6.478, 5.61, -0.316], [4.858, 2.805, -0.316], [3.239, 5.61, -0.316], [1.619, 8.415, -0.316], [4.858, 8.415, -0.316], [4.858, 10.284, 0.316], [1.619, 10.284, 0.316], [6.478, 1.87, 0.316], [4.858, 4.675, 0.316], [3.239, 1.87, 0.316], [1.619, 4.675, 0.316], [6.478, 7.48, 0.316], [3.239, 7.48, 0.316], [4.858, 10.284, 2.296], [1.619, 10.284, 2.296], [6.478, 1.87, 2.296], [4.858, 4.675, 2.296], [3.239, 1.87, 2.296], [1.619, 4.675, 2.296], [6.478, 7.48, 2.296], [3.239, 7.48, 2.296], [0.0, 0.0, 2.929], [3.239, 11.219, 2.929], [1.619, 2.805, 2.929], [6.478, 5.61, 2.929], [4.858, 2.805, 2.929], [3.239, 5.61, 2.929], [1.619, 8.415, 2.929], [4.858, 8.415, 2.929], [-0.028, 0.003, 4.827], [3.291, 11.188, 4.938], [1.693, 2.769, 4.917], [6.45, 5.535, 4.923], [4.91, 2.85, 4.902], [3.148, 5.636, 4.932], [1.547, 8.388, 4.879], [4.829, 8.353, 4.948], [4.907, 10.229, 5.547], [1.593, 10.266, 5.481], [6.539, 1.889, 5.544], [4.792, 4.706, 5.664], [3.319, 1.863, 5.646], [1.566, 4.634, 5.777], [6.471, 7.383, 5.552], [3.158, 7.491, 5.611], [3.293, 3.958, 7.668], [0.31, 11.365, 7.397], [5.061, 1.824, 7.651], [2.674, 1.15, 8.204], [5.927, 9.13, 7.78], [2.837, 8.025, 7.531], [0.733, 4.108, 8.218], [4.912, 5.918, 7.996], [6.374, 7.219, 7.629], [2.302, 9.912, 7.856], [5.656, 3.122, 9.002], [2.217, 2.953, 9.086], [1.698, 7.125, 8.955], [3.553, 6.14, 9.44], [0.66, 5.545, 9.708], [0.932, 8.962, 9.416], [0.665, 1.227, 10.69], [3.893, 1.341, 10.511], [5.53, 2.597, 10.894], [2.262, 2.639, 11.06], [3.918, 3.929, 11.311], [2.063, 7.146, 11.213], [0.613, 3.739, 11.613], [5.482, 7.0, 11.357], [3.779, 5.956, 11.454], [0.697, 10.429, 10.75], [5.332, 9.96, 11.395], [2.489, 9.987, 11.503], [0.574, 5.774, 11.785], [3.936, 11.297, 12.1], [5.317, 1.538, 12.759], [2.482, 1.496, 12.783], [5.528, 8.412, 12.882], [2.171, 8.417, 12.926], [2.288, 4.844, 14.068], [5.453, 4.784, 14.141], [0.612, 10.261, 14.29], [3.895, 10.168, 14.455], [5.503, 1.438, 14.737], [2.253, 1.417, 14.769], [3.862, 6.811, 14.986], [0.616, 6.753, 15.021], [3.862, 3.603, 16.204], [5.542, 9.108, 16.174], [0.644, 3.614, 16.174], [2.194, 9.114, 16.172], [3.884, 11.388, 16.99], [5.464, 5.658, 17.298], [0.604, 11.454, 16.868], [2.276, 5.687, 17.221], [3.871, 7.769, 18.286], [5.5, 2.094, 18.283], [0.626, 7.727, 18.309], [2.24, 2.048, 18.275], [3.853, 4.407, 19.342], [5.495, 10.243, 19.135], [0.648, 4.424, 19.337], [2.239, 10.233, 19.142], [3.982, 0.884, 20.616], [5.446, 6.402, 20.35], [0.487, 0.871, 20.639], [2.255, 6.481, 20.459], [3.841, 8.746, 21.209], [5.494, 3.025, 21.52], [0.637, 8.741, 21.193], [2.244, 2.899, 21.443]]}}], "notes_on_the_results": {"notes": ["in cell 1 one or more of the contact's atoms have at least four O neighbours, as in their oxide, which the mixed layer's thickness can miss; the barrier is that of this reacted interface", "in cell 1 the two interfaces together hold much more O than the semiconductor's formula gives, as the search could add and remove atoms; a real contact with less O to draw on could have another barrier", "at electron barriers under 0.37 eV the Fermi level is inside r²SCAN's own conduction band, whose electrons may hold the barrier up", "in its cell the two crystals have mixed, so the interface isn't abrupt: the barrier there is that of the mixed layer found, and not of the contact's own crystal and face, and the interface energy includes the heat of that reaction, as far as this thin cell and short search let it go", "the search could add or remove atoms at the chemical potentials given, as if from a reservoir, and the interface energy includes what that gained; had the two crystals been their only source, with pure elements left over, the same cells would give −2.73 J/m², or less if those elements reacted in turn"]}, "run_times": ["structure search with the learned potential PET-MAD (194 atoms): 577 s on 16 vCPUs (Intel Xeon).", "r²SCAN relaxation in our DFT code (194 atoms): 1,042 s on 16 vCPUs (Intel Xeon).", "r²SCAN single point in our DFT code (194 atoms): 1,629 s on 16 vCPUs (AMD EPYC)."]}